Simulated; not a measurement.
{"formula": "YTe2", "space_group": "C2/m", "property": "electric field gradients and quadrupole couplings", "method": {"name": "r²SCAN+rVV10", "program": "dft", "known_error": "In our tests on 74 crystals, 83 quadrupole couplings of various elements lay typically 10% from the measured ones, and within 25% four times in five, though small ones can be far off."}, "notes": ["The gradients are for atoms at rest. Vzz is the tensor's principal value of largest size. A site's number counts its element's sites in the structure's order.", "Spin–orbit coupling is left out, which can move the gradients at and beside Te. In our tests it moved some heavy elements' by next to nothing, and Bi's in Bi₂Se₃ by over half."], "caution": "Some of these results are doubtful; see the notes after them.", "structure": {"cell": {"a": 11.001, "b": 4.125, "c": 9.121, "beta": 120.07}, "sites": [["Y", "4i", 0.1658, 0, 0.1938], ["Te", "4i", 0.1375, 0, 0.5287], ["Te", "4i", 0.4144, 0, 0.113]], "relaxed_in": "r²SCAN+rVV10", "starting_structure": "a calculated one from the Alexandria database"}, "values": {"sites": {"Y": {"Vzz_1e21_V_per_m2": 1.15, "asymmetry": 0.38}, "Te1": {"Vzz_1e21_V_per_m2": 64.9, "asymmetry": 0.06, "Vzz_axis": "towards a neighbouring Te"}, "Te2": {"Vzz_1e21_V_per_m2": -4.64, "asymmetry": 0.3, "Vzz_axis": "at 43° to its shortest bond (to Y)"}}}, "ground_state": {"method": "r²SCAN+rVV10", "program": "dft", "energy_above_hull_meV_per_atom": 47, "magnetic_order": "none"}, "notes_on_the_results": {"notes": ["By Löwdin's projections, Te1's p orbital along the axis of Vzz holds 1.08 electrons, and the two across it 1.60 each on average; Te2's p orbital along the axis of Vzz holds 1.55 electrons, and the two across it 1.51 each on average. These counts move charge from anions to cations, so they compare only between sites with like neighbours, and to about 0.03 electron. In our tests such counts followed large changes of a gradient, but not always those of about 10%.", "At Y, a coarser mesh of k-points may change the gradient by up to a quarter, or by 0.04 × 10²¹ V/m² where it is small.", "The remaining notes are on the crystal's structure and ground state.", "Another structure of this formula, one from Alexandria in space group Immm, lies 26 meV per atom below the crystal.", "The ground state's bands, in r²SCAN+rVV10, touch or overlap only slightly, and that functional can close a real gap."]}, "run_times": {"this_property": ["r²SCAN+rVV10 single point with electric field gradients, 2 runs (6 atoms): 14 s (2,240 k-points) and 26 s (1,080 k-points) on 16 vCPUs.", "r²SCAN+rVV10 single point (6 atoms, 480 k-points): 16 s on 16 vCPUs (Intel Xeon).", "Together these used 15 vCPU-minutes."]}}